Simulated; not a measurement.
{"formula": "BaAgP3O9", "space_group": "P2_12_12_1", "property": "point defect", "of": {"defect": "C on O's site", "site": ["O", "4a", 0.0766, 0.4021, 0.7732]}, "method": {"name": "r²SCAN supercell at one k-point, searched from several starting structures in PBEsol, corrected for its size, and set against HSE06's band edges", "program": "VASP 6.6.1, with our DFT code for the band edges and the permittivity, our DFT code for the search for higher spins, and pydefect 0.10.1 for the correction", "known_error": "Twenty-four acceptors' levels were 0.26 eV from measured ones on average, and mostly too deep; formation energies were 0.5 eV off for Schottky and Frenkel pairs, nearly all in halides, and a like calculation of neutral oxygen vacancies was 0.8 eV off."}, "notes": ["O₂ is taken as no richer than at 1000 K and 1 bar, and all else is at 0 K.", "The remaining notes are on the crystal's structure and ground state.", "r²SCAN puts Cu's and Ag's filled d levels too high, so such a compound's gap is typically 0.8 to 1.5 eV too narrow, and can close."], "caution": "Some of these results are doubtful; see the notes after them.", "values": {"host_band_gap_eV": 5.13, "stable_charges": null, "transition_levels": [{"charges": "0/-1", "above_valence_band_eV": null, "below_conduction_band_eV": null}, {"charges": "-1/-2", "above_valence_band_eV": 3.45, "below_conduction_band_eV": 1.68}], "formation_energy_with_fermi_level_at_valence_band_top_eV": {"0": null, "-1": 6.99, "-2": 10.43}, "formation_energy_with_fermi_level_in_mid_gap_eV": 4.42, "growth_for_these_energies": {"favours_the_defect": "most", "chemical_potentials_from_elements_at_0_K_eV": {"C": -0.03, "O": -2.03}, "in_equilibrium_with": ["elemental Ag", "solid CO₂ from the Materials Project", "solid Ba₂P₆O₁₇ from the Materials Project"]}, "unpaired_electrons": {"0": null, "-1": 1, "-2": 0}}, "structure": {"cell": {"a": 5.91, "b": 11.113, "c": 12.358}, "sites": [["Ag", "4a", 0.1029, 0.0166, 0.3665], ["Ba", "4a", 0.0958, 0.3904, 0.4187], ["P", "4a", 0.0896, 0.2956, 0.6854], ["P", "4a", 0.1055, 0.6537, 0.6432], ["P", "4a", 0.1113, 0.9138, 0.6317], ["O", "4a", -0.0075, 0.0627, 0.9308], ["O", "4a", 0.0139, 1.001, 0.5526], ["O", "4a", 0.0837, 0.1797, 0.763], ["O", "4a", 0.0766, 0.4021, 0.7732], ["O", "4a", 0.1062, 0.7815, 0.5806], ["O", "4a", 0.1154, 0.7979, 0.886], ["O", "4a", 0.1633, 0.0587, 0.1796], ["O", "4a", 0.1733, 0.3673, 0.1978], ["O", "4a", 0.1886, 0.6994, 0.1287]], "relaxed_in": "r²SCAN", "starting_structure": "a measured one from the Crystallography Open Database"}, "ground_state": {"method": "r²SCAN", "program": "our DFT code", "energy_above_hull_meV_per_atom": 0, "magnetic_order": "none"}, "notes_on_the_results": {"notes": ["Charges from 0 to −2 were calculated, in a supercell of 112 atoms whose images lie 11.8 Å apart. There, at one mean-value k-point, away from Γ, VASP relaxed eleven defect structures with PBEsol, and then, with r²SCAN, the best at each charge that the defect held. A relaxation stops, often at its first step in the second functional, once it is predicted to gain under 4 meV more in the first or 8 meV in the second, and that gain is counted. One that runs out of steps may have up to 50 meV left. The size correction (after Kumagai and Oba) uses a static permittivity of 6.3 to 7.2 by axis. Of three sites it is on the one that is lowest at a charge of −2, by 1.63 and 1.80 eV in PBEsol. Its other charges were started only there, and on another site its levels may differ. Of the nine sites that O has, only three were calculated.", "Aligned by the mean electrostatic potential, HSE06's valence-band top lies 1.03 eV below r²SCAN's, and its conduction-band bottom 0.46 eV above r²SCAN's, whose gap is 3.65 eV with the supercell's settings. Unless it is said below, a deep level stays put while those edges move, so its depth changes by that edge's shift.", "At a charge of −2, it has 2 P at 1.65 Å, where O had 2 P at 1.61 Å, and lies 0.3 Å off the site. At a charge of −1, with one unpaired electron and 71% of the atoms' spin on one C, it has 2 P at 1.72 Å, where O had 2 P at 1.61 Å. At a charge of 0, with two unpaired electrons and 56% of the atoms' spin on one C, it has 2 P at 1.73 Å and 1 Ag at 2.37 Å, where O had 2 P at 1.61 Å, and lies 0.7 Å off the site.", "Where a closed shell's last filled and first empty orbitals lay close in energy and were at least partly localised, our DFT code relaxed it in r²SCAN both without spin and as a triplet. For the charge of 0, where they lay 0.69 eV apart, the triplet was then relaxed in VASP too, and there it lies 0.07 eV lower than the closed shell, and so takes its place. So the spin at 0 is unsure in r²SCAN. No state with opposed spins and no net moment was sought.", "The following capture's numbers are only for information, and aren't settled, since the energy of one of its two charges isn't. At a charge of 0 the defect can capture an electron from the conduction-band bottom, which frees 3.40 eV. The atoms then move, and give 1.32 eV to phonons, so the emission peaks at 2.08 eV. Of that relaxation, 0.37 eV is the correction for the cell's size, mostly for the ions' polarisation beyond it. The motion and its forces are only those within the cell. By the forces that set off that motion, the phonons' mean energy is 69 meV, and so the Huang–Rhys factor is 19. That makes the band 0.71 eV wide at half its height in the cold, and 0.76 eV at 300 K. The two states' parabolas cross 0.82 eV up, which is the classical barrier to capture without light. Any error in HSE06's gap passes into these energies. Stiff modes rule the phonons' mean energy, and far softer ones may rule the atoms' motion, so that Huang–Rhys factor can't be trusted. In our tests in GaN, this method's emission peaks were 0.15 to 0.9 eV too low.", "No run was made at a positive charge, since the search stops where PBEsol shows no level of the defect's own for more holes, so such a state isn't ruled out.", "This method gives each carrier all of its band edge's move from r²SCAN to HSE06, or none of it, though a carrier may really take a part. Carriers that several atoms near the defect share are given none, which may leave the calculated state too low at a charge of 0. So the energy at a charge of 0 turns on that, and isn't settled. That leaves the list of stable charges and the level (0/−1) unsettled.", "These numbers aren't settled, and are only for information. The charges that came out stable are 0, −1 and −2. With the Fermi level at the valence-band top, the formation energy came out at 5.25 eV at a charge of 0. Counted from the valence-band top, the runs put the level (0/−1) at 1.73 eV.", "Each charge's spin was chosen at a k-point that splits degenerate levels, and in PBEsol unless another came close there or a triplet was run as above, so a higher one may be the true one. Only the nearest neighbours are listed, so longer bonds may be left out. HSE06 often makes so wide a gap too narrow, by a few tenths of an eV or, in the widest, by over 2 eV, so levels may lie further from one edge or both than is given, and one just inside the true gap may be missed. The edges' error also passes into the formation energies of charged states, and of those with a shallow or localised carrier."]}, "run_times": {"this_property": ["Our DFT code, r²SCAN single point (56 atoms, 12 k-points): 60 s on 4 vCPUs (AMD EPYC).", "Our DFT code, HSE06 single point with band energies (56 atoms, 8 k-points, bands at 1 k-point): 4.8 min on 32 vCPUs (AMD EPYC).", "Our DFT code, r²SCAN single point with band energies (56 atoms, 45 k-points, bands at 4 k-points): 41 s on 16 vCPUs (AMD EPYC).", "Our DFT code, r²SCAN DFPT Γ-point phonons, permittivity and Born charges with their ground state (56 atoms, 12 k-points, further k-points of its own for the field's response): 6.8 min on 16 vCPUs (AMD EPYC).", "pydefect, finite-size charge corrections, 12 runs: 2 to 3 s each on 4 vCPUs (AMD EPYC), summing to 33 s.", "Our DFT code, r²SCAN relaxation of a supercell's atoms, to compare its spins, 2 runs (112 atoms, 1 k-point): 5.2 min (4 steps) and 23 min (spin-polarised, 7 steps) on 4 vCPUs (Intel Xeon).", "Its runs, timed or not, include those on the perfect crystal, and any on an element, but not those behind its hull of competing phases."]}}